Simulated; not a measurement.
{"formula": "RbMnBr3", "space_group": "P6_3cm", "property": "magnetic ground state among collinear orders", "method": {"name": "r²SCAN+U+rVV10 (U = 1.7 eV on Mn)", "program": "dft", "known_error": "On oxides and halides with a U in our tests, it told rightly whether a magnet has a net moment or is an antiferromagnet in 158 of 184, missed measured ordered moments by 0.3 μB on average, and gave an order to 10 of 11 that really have none. Its competing phases and elements may have used any of our builds. Put on one zero, their energies agreed within 0.13 meV per atom in nine of ten, but about one magnetic run in fifty ended in another state."}, "notes": ["The moments are spins alone, and a site's is that within a sphere whose radius is about 0.4 of its atom's shortest bond.", "A label such as Mn1 counts that element's sites, in the structure's order.", "In our tests on five chlorides and bromides, the gap in r²SCAN with a U was up to 1.5 eV too narrow."], "caution": "Some of these results are doubtful; see the notes after them.", "structure": {"cell": {"a": 12.806, "c": 6.483}, "sites": [["Rb", "6c", 0.3354, 0, 0], ["Mn", "2a", 0, 0, 0.1787], ["Mn", "4b", "1/3", "2/3", 0.2949], ["Br", "6c", 0.1668, 0, 0.4264], ["Br", "12d", 0.1673, 0.499, 0.5464]], "relaxed_in": "r²SCAN+U+rVV10 (U = 1.7 eV on Mn)", "starting_structure": "a calculated one from the Open Quantum Materials Database"}, "values": {"magnetic_order": "antiferromagnetic", "kind_of_order_is_decided_in_this_method": true, "net_moment_μB_per_formula_unit": 0.0, "site_moments_μB": {"Mn1": [4.53, -4.53], "Mn2": [4.53, -4.53]}, "list_of_orders": [{"order": "the ground state's order (spins opposed in all of the Mn1–Mn1 pairs at 3.27 Å, all of the Mn2–Mn2 pairs at 3.27 Å, all at 7.38 Å and half of the Mn1–Mn2 pairs at 7.43 Å)", "energy_meV_per_magnetic_atom": -23}, {"order": "spins opposed in all of the Mn1–Mn1 pairs at 3.27 Å, all of the Mn2–Mn2 pairs at 3.27 Å, 2/3 at 7.38 Å and 2/3 of the Mn1–Mn2 pairs at 7.43 Å", "energy_meV_per_magnetic_atom": -23}, {"order": "spins opposed in all of the Mn1–Mn1 pairs at 3.27 Å, all of the Mn2–Mn2 pairs at 3.27 Å, none at 7.38 Å and all of the Mn1–Mn2 pairs at 7.43 Å", "energy_meV_per_magnetic_atom": -23}, {"order": "parallel spins", "energy_meV_per_magnetic_atom": 0}]}, "ground_state": {"method": "r²SCAN+U+rVV10", "program": "dft", "energy_above_hull_meV_per_atom": 0}, "notes_on_the_results": {"notes": ["By their coarse meshes of k-points, the list's energies can be several meV off.", "Spins are opposed in all of the Mn1–Mn1 pairs at 3.24 Å and in all of the Mn2–Mn2 pairs at 3.24 Å. The spins form (101) layers 1.1 to 1.7 Å apart, two up and two down.", "This is the lowest state found from 22 collinear starts. The list's distances and energies, per Mn, are from rougher runs with fewer k-points, on the structure relaxed from parallel spins. With the two compared states relaxed and with the full k-points, this state lies 24 meV per Mn below parallel spins. The list leaves out further states, from −23 up."]}}